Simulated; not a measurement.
{"formula": "TaSi2", "space_group": "P6_222", "property": "thermal expansion", "method": {"name": "the quasi-harmonic approximation to first order (Grüneisen's relation), by finite displacements in r²SCAN", "program": "The DFT code for the forces and stresses, with our own scripts for the phonons and their sums", "known_error": "In our test of r²SCAN on 24 metals, mostly elements, the mean coefficient near 300 K was typically 10% from the measured one, and nine in ten were within 27%, while along an axis r²SCAN and PBEsol differed by up to 7 × 10⁻⁶/K in seven metals, and by 17 in a layered one."}, "notes": ["The phonons are frozen waves at one special wavevector, in a supercell of 18 atoms, with the crystal pulled and pushed by up to 0.8%.", "The modes and the stiffness are kept as at 0 K, so above 300 K a real crystal's coefficient usually rises further than these do.", "The full quasi-harmonic approximation, which lets the crystal soften as it swells, is no surer than the first order. Here it takes each frequency as a straight line in the strain, which raised its value by 1 to 8% in our test on seven cubic crystals.", "In our test, a finer set of wavevectors typically moved the Grüneisen parameter of a group of modes by under 0.1, but by up to 0.4, and its mean frequency by up to 6%.", "In a metal the axes are much less sure than their mean.", "Left out are defects, melting and other changes of phase, and any anharmonicity beyond the modes' shift with strain.", "The electrons are smeared by 0.25 eV, which weakens any anomaly that comes from the Fermi surface.", "A mean coefficient is over the directions, and at one temperature unless a range is named. The bulk moduli are Reuss's bound. Those at 0 and 300 K are the static lattice's at those temperatures' volumes, so they have only the softening that comes from swelling. The modes are grouped by frequency, and their Grüneisen parameters are weighted by heat capacity. Those, the thermal pressures and any compliances are at the volume of 0 K with zero-point motion, and the mean coefficient is the thermal pressure over three times the modulus there.", "The values leave out spin–orbit coupling."], "structure": {"cell": {"a": 4.78, "c": 6.555}, "sites": [["Ta", "3c", 0.5, 0, 0], ["Si", "6i", 0.1583, 0.3166, 0]], "relaxed_in": "r²SCAN", "starting_structure": "a calculated one from the Materials Project"}, "values": {"mean_linear_expansion_at_300_K_1e-6_per_K": 7.2, "expansion_by_axis_at_300_K_1e-6_per_K": {"a": 7.2, "b": 7.2, "c": 7.1}, "thermal_pressure_by_axis_at_300_K_MPa_per_K": {"a": 3.9, "b": 3.9, "c": 4.7}, "compliances_at_0_K_per_TPa": {"S11 + S12": 2.41, "S13": -0.47, "S33": 2.27}, "mean_linear_expansion_by_temperature_1e-6_per_K": {"100 K": 3.3, "200 K": 6.1, "300 K": 7.2, "400 K": 7.6, "500 K": 7.8, "700 K": 8.0, "1000 K": 8.2, "1300 K": 8.2}, "mean_linear_expansion_from_300_to_1000_K_1e-6_per_K": 7.9, "fully_quasi_harmonic_expansion_at_300_K_1e-6_per_K": 7.4, "mean_gruneisen_parameter_at_300_K": 1.63, "mean_frequency_by_third_of_the_modes_cm-1": {"lowest": 151, "middle": 264, "highest": 367}, "gruneisen_parameter_by_third_of_the_modes": {"lowest": 1.6, "middle": 1.7, "highest": 1.6}, "part_of_mean_expansion_by_third_of_the_modes_1e-6_per_K": {"lowest": 2.6, "middle": 2.5, "highest": 2.0}, "thermal_pressure_at_300_K_MPa_per_K": 4.1, "zero_point_swelling_percent_of_volume": 0.46, "volume_at_300_K_Å3_per_atom": 14.53, "density_at_300_K_g_per_cm3": 9.03, "static_bulk_modulus_GPa": 194, "bulk_modulus_at_0_K_GPa": 191, "bulk_modulus_at_300_K_GPa": 188, "heat_capacity_at_constant_pressure_at_300_K_J_per_K_mol_atoms": 22.2, "specific_heat_at_300_K_J_per_g_K": 0.28, "electrons_part_of_heat_capacity_J_per_K_mol_atoms": 0.2}, "measured": ["Measured: bulk modulus 192.5 GPa (295 K, resonant ultrasound spectroscopy).", "Measured: density 9.2 g/cm³.", "Measured: density 9.1 g/cm³ (C40).", "Measured: density 9.14 g/cm³ (hexagonal, theoretical density).", "Measured: heat capacity 70.95 J/(mol K) (300 K, sample contains 1.30 wt% C).", "Measured: heat capacity 65.34 J/(mol K), or 21.78 J/(K·mol of atoms) (298.15 K).", "Measured: linear thermal expansion coefficient 8.9 10⁻⁶/K (293 to 1273 K).", "Measured: linear thermal expansion coefficient 8.9 10⁻⁶/K (hexagonal, in the basal plane, 293 to 1273 K).", "Measured: linear thermal expansion coefficient 8.8 10⁻⁶/K (hexagonal, along c).", "Measured: linear thermal expansion coefficient 8.9 10⁻⁶/K (hexagonal).", "Measured: linear thermal expansion coefficient 9 10⁻⁶/K (hexagonal, 273 to 1273 K).", "Measured: volume 14.47 Å³/atom (diffraction)."], "ground_state": {"method": "r²SCAN", "program": "dft", "energy_above_hull_meV_per_atom": 0, "magnetic_order": "none"}, "notes_on_the_results": {"notes": ["The wavevectors were chosen by the learned potentials PET-OMAD and PET-MAD, which give 7.9 and 9.2 × 10⁻⁶/K for the mean coefficient, on structures that the potentials relaxed and DFT didn't. In our tests such a set typically missed a denser one's mean coefficient by 1%, and one time in ten by 4%, and an axis by three times as much.", "No mode at these wavevectors has a negative Grüneisen parameter.", "In DFT the crystal passes our test of stability at the wavevectors that give these numbers, near the volume that zero-point motion gives it. It is stable throughout the zone in the learned potentials PET-OMAD, PET-MAD and PET-OMat, on structures that the potentials relaxed and DFT didn't.", "A separate calculation of its harmonic spectrum, by frozen waves, found no imaginary mode at its own wavevectors."]}, "run_times": {"this_property": ["The learned potential PET-OMAD, relaxation, and quasi-harmonic phonons in supercells (9-atom unit cell): 1.9 min on 4 vCPUs (AMD EPYC).", "The learned potential PET-MAD, relaxation, and quasi-harmonic phonons in supercells (9-atom unit cell): 2.3 min on 4 vCPUs (Intel Xeon).", "The learned potential PET-OMat, relaxation, and quasi-harmonic phonons in supercells (9-atom unit cell): 74 s on 4 vCPUs (Intel Xeon).", "r²SCAN single point, 12 runs (9 atoms, 567 k-points): 6 to 9 s each on 4 vCPUs (AMD EPYC), summing to 87 s.", "r²SCAN single point, 32 runs (18 atoms, 96 k-points): 7 to 26 s each on 16 vCPUs, summing to 5.8 min.", "Together these used 2.0 vCPU-hours."]}}